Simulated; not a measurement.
{"formula": "Rb2KMnCl6", "space_group": "P2_1/c", "property": "orbital make-up of the electronic states", "method": {"name": "r²SCAN+U+rVV10 (U = 1.7 eV on Mn), with Löwdin's projections of the states", "program": "our DFT code", "known_error": "In our tests on eleven compounds of Cr to Ni, VASP's U, which acts on other orbitals than our DFT code's, gave the d states 1 to 9 points more of the valence edge, in one made the lowest empty state another band's, and moved the d states' centre up by up to 0.4 eV and the anion's p down by up to 0.6 in the five where those were compared, while another choice of orbitals often changes a share by 10 to 60% of itself."}, "notes": ["Our DFT code projects the states on free atoms' orbitals, made orthogonal by Löwdin's method, and our own script averages over energy, so counts and shares are approximate.", "A shell's centre is the mean energy of the middle 80% of its filled states, over all its element's atoms, and its marks are the means around their 10% and 90% points. Its count includes its share of the bonds, so a formally empty shell has one too.", "Energies are from the valence-band top, and states are counted down to −12 eV, or −17 for Rb 4p, K 3p and Cl 3p. A shell may have gaps between its marks, so its centre is a mean and needn't be a level. Weight in a distant band can pull a mark far out, and the centre too.", "The U lowers the filled states of the shell that it acts on and raises the empty ones, so these figures depend on its size.", "The shares of the highest filled and the lowest empty state are means over any states that are degenerate with them. Those within 0.3 eV can differ, since a flatter band nearby can outweigh that state.", "The rest of the states lies in shells that aren't named, such as most elements' outer s, or in no orbital, as between the atoms. Most metals' empty p shells aren't projected on, so their neighbours' counts and shares take in part of that weight.", "These states are calculated without spin–orbit coupling, which would split Rb 4p.", "The remaining notes are on the crystal's structure and ground state.", "In our tests on five chlorides and bromides, the gap in r²SCAN with a U was up to 1.5 eV too narrow.", "r²SCAN+U+rVV10 can choose the wrong magnetic order, or give one to a crystal that really has none."], "caution": "The crystal's structure or ground state is in some doubt; see the notes after the results.", "structure": {"cell": {"a": 7.214, "b": 7.777, "c": 12.622, "beta": 124.91}, "sites": [["Rb", "4e", 0.2794, 0.07, 0.755], ["K", "2a", 0, 0, 0], ["Mn", "2d", 0.5, 0, 0.5], ["Cl", "4e", 0.2089, 0.0165, 0.2834], ["Cl", "4e", 0.2652, 0.6652, 0.0345], ["Cl", "4e", 0.3659, 0.222, 0.0443]], "relaxed_in": "r²SCAN+U+rVV10 (U = 1.7 eV on Mn)", "starting_structure": "a calculated one from the Alexandria database"}, "values": {"filled_shells": {"Rb 4p": {"electrons_per_atom": 6.0, "centre_eV": -9.1, "lower_mark_eV": -9.1, "upper_mark_eV": -9.0}, "K 3p": {"electrons_per_atom": 6.0, "centre_eV": -11.92, "lower_mark_eV": -12.1, "upper_mark_eV": -11.8}, "Mn 3d": {"electrons_per_atom": 5.0, "centre_eV": -3.83, "lower_mark_eV": -4.7, "upper_mark_eV": -1.5}, "Cl 3p": {"electrons_per_atom": 5.6, "centre_eV": -1.83, "lower_mark_eV": -3.5, "upper_mark_eV": -0.8}}, "shares_within_0.3_eV_of_the_valence_band_top_percent": {"Cl 3p": 73, "Mn 3d": 24, "the rest": 3}, "shares_within_0.3_eV_of_the_conduction_band_bottom_percent": {"Cl 3p": 56, "Mn 3d": 40, "the rest": 4}, "shares_of_the_highest_filled_state_percent": {"Cl 3p": 74, "Mn 3d": 24, "the rest": 2}, "shares_of_the_lowest_empty_state_percent": {"Cl 3p": 53, "Mn 3d": 41, "the rest": 6}, "other_spins_edge_below_the_valence_band_top_eV": 0.64, "other_spins_edge_above_the_conduction_band_bottom_eV": 2.75, "top_and_bottom_have_opposite_spins": false}, "ground_state": {"method": "r²SCAN+U+rVV10", "program": "our DFT code", "energy_above_hull_meV_per_atom": 34, "magnetic_order": "ferromagnetic", "kind_of_order_is_decided_in_this_method": false}, "notes_on_the_results": {"notes": ["The highest energy at which Rb 4p holds most of the states is −8.99 eV, and the next band begins 4.20 eV above that. The highest energy at which K 3p holds most of the states is −11.79 eV, and the next band begins 2.60 eV above that.", "The remaining notes are on the crystal's structure and ground state.", "The magnetic order is undecided, since the lowest states are too close to rank with confidence. The spins lie 7.2 Å or more apart and hardly couple, so they would be paramagnetic at all but the lowest temperatures.", "The electrons with a U may settle in several states, and this is the lowest that a search found in this cell."]}, "run_times": {"this_property": ["Our DFT code, r²SCAN+U+rVV10 single point with density of states (20 atoms, 48 k-points, 336-point k-mesh for the density of states, spin-polarised): 3.4 min on 16 vCPUs (Intel Xeon)."]}}